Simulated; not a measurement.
{"formula": "NaSr3RuO6", "space_group": "R-3c", "property": "band gap", "method": {"name": "HSE06, without phonons or spin–orbit coupling", "program": "dft", "known_error": "In our one test on a magnet of a 4d or 5d metal HSE06's gap was about 2 eV wider than the measured one, and in 44 magnetic insulators of 3d metals it missed by 0.7 eV on average."}, "notes": ["Excitations within a partly filled d shell can absorb light far below this gap.", "Coordinates of k are in the reciprocal axes of the conventional cell.", "The remaining notes are on the crystal's structure and ground state.", "r²SCAN can choose the wrong magnetic order, or give one to a crystal that really has none."], "caution": "The crystal's structure or ground state is in some doubt; see the notes after the results.", "structure": {"cell": {"a": 9.632, "c": 11.511}, "sites": [["Na", "6a", 0, 0, 0.25], ["Sr", "18e", 0.3581, 0, 0.25], ["Ru", "6b", 0, 0, 0], ["O", "36f", 0.0229, 0.1774, 0.4005]], "relaxed_in": "r²SCAN", "starting_structure": "a measured one from the Crystallography Open Database"}, "values": {"band_gap_eV": 2.93, "gap_type": "direct", "valence_top_at": "zone-boundary point k = (0.5, 0, 0.5)", "conduction_bottom_at": "zone-boundary point k = (0.5, 0, 0.5)", "least_direct_gap_eV": 2.93}, "ground_state": {"method": "r²SCAN", "program": "dft", "energy_above_hull_meV_per_atom": 0, "band_gap_eV": 1.63, "magnetic_order": "antiferromagnetic"}, "notes_on_the_results": {"notes": ["The valence bands are as high at the zone-boundary point k = (0, 1, 0.5), to within 0.01 eV.", "The remaining notes are on the crystal's structure and ground state.", "The ground state leaves out spin–orbit coupling, which is strong on Ru, and can change or remove the moments, and with them the order and any gap."]}, "run_times": {"this_property": ["HSE06 single point with band energies (22 atoms, 3×3×3 k-mesh, bands at 3 k-points, spin-polarised): 48 s on 16 vCPUs (AMD EPYC)."]}}